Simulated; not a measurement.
{"formula": "MgCdGe2As4", "space_group": "I-4", "property": "point defect", "of": {"defect": "As vacancy"}, "method": {"name": "r²SCAN+rVV10 supercell at one k-point, searched from several starting structures in PBEsol, corrected for its size, and set against HSE06's band edges", "program": "VASP 6.6.1, with our DFT code for the band edges and the permittivity, and pydefect 0.10.1 for the correction", "known_error": "Seven anion vacancies' levels were 0.6 eV from measured ones on average; formation energies were 0.5 eV off for Schottky and Frenkel pairs, nearly all in halides, and a like calculation of neutral oxygen vacancies was 0.8 eV off."}, "notes": ["Charges from +3 to −3 were calculated, in a supercell of 48 atoms whose images lie 10.9 Å apart. There, at one mean-value k-point, away from Γ, VASP relaxed 19 defect structures with PBEsol, and then, with r²SCAN+rVV10, the best at each charge that the defect held. A relaxation stops, often at its first step in the second functional, once it is predicted to gain under 4 meV more in the first or 8 meV in the second, and that gain is counted. One that runs out of steps may have up to 50 meV left. The size correction (after Kumagai and Oba) uses a static permittivity of 13.7 to 13.9 by axis."], "caution": "Some of these results are doubtful; see the notes after them.", "values": {"host_band_gap_eV": 1.11, "stable_charges": [1, 0, -1], "transition_levels": [{"charges": "+1/0", "above_valence_band_eV": 0.26, "below_conduction_band_eV": 0.86}, {"charges": "0/-1", "above_valence_band_eV": 0.39, "below_conduction_band_eV": 0.72}], "formation_energy_with_fermi_level_at_valence_band_top_eV": {"+3": 2.46, "+2": 2.26, "+1": 1.88, "0": 2.14, "-1": 2.53, "-2": 3.94, "-3": 5.51}, "formation_energy_with_fermi_level_in_mid_gap_eV": 1.98, "growth_for_these_energies": {"favours_the_defect": "most", "chemical_potentials_from_elements_at_0_K_eV": {"As": -0.07}, "in_equilibrium_with": ["the phases into which the crystal would decompose, in its place", "solid GeAs₂ from the Materials Project", "solid GeAs from the Materials Project"]}, "unpaired_electrons": {"+1": 0, "0": 1, "-1": 0}, "capture_of_a_carrier": {"charge_before": 0, "captures": "electron", "zero_phonon_line_eV": 0.72, "relaxation_energy_eV": 0.18, "mean_phonon_energy_meV": 21, "huang_rhys_factor": 8.8, "classical_barrier_to_nonradiative_capture_eV": 0.39, "emission_peak_if_radiative_eV": 0.53, "emission_width_at_300_K_eV": 0.24}}, "structure": {"cell": {"a": 5.949, "c": 11.142}, "sites": [["Mg", "2a", 0, 0, 0], ["Cd", "2c", 0, 0.5, 0.25], ["Ge", "2b", 0, 0, 0.5], ["Ge", "2d", 0, 0.5, 0.75], ["As", "8g", 0.2232, 0.2532, 0.6232]], "relaxed_in": "r²SCAN+rVV10", "starting_structure": "a calculated one from the Open Quantum Materials Database"}, "ground_state": {"method": "r²SCAN+rVV10", "program": "our DFT code", "energy_above_hull_meV_per_atom": 6, "magnetic_order": "none"}, "notes_on_the_results": {"notes": ["Aligned by the mean electrostatic potential, HSE06's valence-band top lies 0.16 eV below r²SCAN+rVV10's, and its conduction-band bottom 0.18 eV above r²SCAN+rVV10's, whose gap is 0.78 eV with the supercell's settings. Unless it is said below, a deep level stays put while those edges move, so its depth changes by that edge's shift.", "At a charge of +1, its 2 nearest Ge (at first 2.43 Å away) move by up to 0.3 Å outwards and 0.4 Å inwards, its nearest Mg (at first 2.60 Å away) moves about 0.15 Å inwards, and its nearest Cd (at first 2.64 Å away) moves about 0.25 Å outwards. At a charge of 0, with one unpaired electron and 63% of the atoms' spin on two Ge and three As, its 2 nearest Ge (at first 2.43 Å away) move about 0.3 Å inwards, its nearest Mg (at first 2.60 Å away) moves about 0.55 Å inwards, and its nearest Cd (at first 2.64 Å away) moves about 0.25 Å outwards. At a charge of −1, its 2 nearest Ge (at first 2.43 Å away) move about 0.35 Å inwards, its nearest Mg (at first 2.60 Å away) moves about 0.8 Å inwards, and its nearest Cd (at first 2.64 Å away) moves about 0.25 Å outwards.", "At a charge of +3 it or the atoms near it can rearrange, but the best such structure that was found misses being stable by 0.58 eV where it comes nearest: its 2 nearest Ge (at first 2.43 Å away) move about 0.55 Å outwards, its nearest Mg (at first 2.60 Å away) moves about 0.25 Å outwards, and its nearest Cd (at first 2.64 Å away) moves about 0.45 Å outwards.", "These energies put the crystal 6 meV per atom above its competing phases of other formulas, which is within the functional's error, so it is taken as level with them, which narrows the chemical potentials' range or fixes them.", "At a charge of 0 the defect can capture an electron from the conduction-band bottom, which frees 0.72 eV. The atoms then move, by 3.1 amu^½ Å in mass-weighted distance, and give 0.18 eV to phonons, so the emission peaks at 0.53 eV. Of that relaxation, 0.03 eV is the correction for the cell's size, mostly for the ions' polarisation beyond it. The motion and its forces are only those within the cell. By the forces that set off that motion, the phonons' mean energy is 21 meV, and so the Huang–Rhys factor is 8.8. That makes the band 0.15 eV wide at half its height in the cold, and 0.24 eV at 300 K. The two states' parabolas cross 0.39 eV up, which is the classical barrier to capture without light. Any error in HSE06's gap passes into these energies. Stiff modes rule the phonons' mean energy, so the Huang–Rhys factor is a lower bound. In our tests in GaN, this method's emission peaks were 0.15 to 0.9 eV too low.", "The charge 0 is stable by only 0.07 eV, which is within this method's error, so it may not be stable at all.", "The remaining notes are on the crystal's structure and ground state.", "At its size, the gap in r²SCAN+rVV10 is typically 20 to 40% too narrow, by our tests, and can be under half the real one."]}, "run_times": {"this_property": ["Our DFT code, r²SCAN single point, 2 runs (8 atoms): 10 s (4×4×4 k-mesh) and 13 s (200 k-points) on 4 vCPUs.", "Our DFT code, r²SCAN single point with band energies, 3 runs (8 atoms): from 9 s (128 k-points, bands at 3 k-points) to 23 s (128 k-points, bands at 97 k-points) on 4 vCPUs, summing to 45 s.", "Our DFT code, HSE06 single point with band energies (8 atoms, 75 k-points, bands at 2 k-points): 60 s on 16 vCPUs (AMD EPYC).", "Our DFT code, r²SCAN DFPT Γ-point phonons, permittivity and Born charges with their ground state (8 atoms, 200 k-points, further k-points of its own for the field's response): 2.7 min on 16 vCPUs (AMD EPYC).", "pydefect, finite-size charge corrections, 24 runs: 2 to 3 s each on 4 vCPUs (Intel Xeon), summing to 52 s.", "Its runs, timed or not, include those on the perfect crystal, and any on an element, but not those behind its hull of competing phases."]}}